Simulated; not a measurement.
{"formula": "Cd2FeI6", "space_group": "C2/m", "property": "magnetocrystalline anisotropy and orbital moments", "method": {"name": "r²SCAN with spin–orbit coupling, by second variation with a local stand-in for r²SCAN's exchange–correlation kernel in the spins' response", "program": "dft", "known_error": "On insulators with first-row d³ or high-spin d⁵ ions in our tests, it missed the measured anisotropy by up to 0.35 meV per magnetic atom."}, "notes": ["The finest k-mesh has 600 points, with 329 empty bands and a smearing of 0.1 eV.", "In the calculated order, spins are opposed in all of the Fe–Fe pairs at 6.87 Å and in none at 7.25 Å. The real crystal's pattern can be another.", "An element's sites are numbered as they come in the structure.", "The remaining notes are on the crystal's structure and ground state.", "In our tests on five chlorides and bromides, the gap in r²SCAN with a U was up to 1.5 eV too narrow.", "With spin–orbit coupling a gap in r²SCAN+U+rVV10 is usually too narrow, so it needn't be nearer the real one than the gap without.", "r²SCAN+U+rVV10 can choose the wrong magnetic order, or give one to a crystal that really has none.", "With a U, an order of the d orbitals can distort a crystal far more than it really does."], "caution": "Some of these results are doubtful; see the notes after them.", "values": {"anisotropy_constant_MJ_per_m3": null}, "structure": {"cell": {"a": 7.279, "b": 12.533, "c": 6.866, "beta": 90.03}, "sites": [["Cd", "4g", 0, 0.3337, 0], ["Fe", "2a", 0, 0, 0], ["I", "4i", 0.3221, 0, 0.7546], ["I", "8j", 0.1609, 0.1604, 0.2454]], "relaxed_in": "r²SCAN+U+rVV10 (U = 2.5 eV on Fe)", "starting_structure": "a calculated one, made by putting other elements into a structure from the Materials Project or the Crystallography Open Database and relaxing it with the learned potential PET-OMat"}, "ground_state": {"method": "r²SCAN+U+rVV10", "program": "dft", "energy_above_hull_meV_per_atom": 4, "magnetic_order": "antiferromagnetic"}, "notes_on_the_results": {"notes": ["None of the figures below is given as a value, since r²SCAN loses the gap that the crystal has in its ground state.", "Spin–orbit coupling is added to the collinear state by second variation. In r²SCAN the spin moments within atomic spheres are Fe ±3.58, I2 ±0.04, I1 ±0.04 μB. This calculation leaves out the U, so its moments and gap differ from the ground state's.", "The easiest direction comes out as [−0.01 0 1]. Spins along [1 0 0.01] cost 2.26 meV per magnetic atom more, and along b, the hardest, 2.27. The barrier between the first two is K = 1.15 MJ/m³, to within about 0.69 from the k-points and their smearing.", "Orbital moments within atomic spheres, in second variation, with the spins along [−0.01 0 1] and then along [1 0 0.01], and positive where parallel to the atom's spin: Fe 0.178 and 0.080; I2 0.003 and 0.002; I1 0.003 and 0.001 μB.", "The remaining notes are on the crystal's structure and ground state.", "The crystal's structure is within 0.1 Å of space group P-31m.", "The crystal's relaxation began in space group P-31m with 9 atoms in the primitive cell, and didn't keep that symmetry.", "The ground state's band edges weren't searched for again with spin–orbit coupling, so its gap with that may be too wide."]}, "run_times": {"this_property": ["r²SCAN single point with force-theorem magnetic anisotropy, 3 runs (18 atoms, spin-polarised): from 3.0 min (24 k-points) to 32 min (75 k-points, 600-point k-mesh for the non-self-consistent bands) on 16 vCPUs (Intel Xeon), summing to 41 min.", "pymatgen, Ewald sums of magnetic dipoles: 1 s on 4 vCPUs (Intel Xeon).", "Together these used 11 vCPU-hours."]}}